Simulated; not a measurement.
{"formula": "CaCu2In", "space_group": "Pnma", "property": "relaxed structure and formation energy", "method": {"name": "r²SCAN", "program": "dft", "known_error": "On alloys and other crystals with few anions or none in our tests, it missed measured formation enthalpies by 0.05 eV per atom and volumes by 1.5% on average. Its competing phases and elements may have used any of our builds. Put on one zero, their energies agreed within 0.13 meV per atom in nine of ten, but about one magnetic run in fifty ended in another state."}, "notes": ["The hull is built from a list of measured and predicted phases of these elements, in the same method. Most of those were relaxed by a learned potential and then loosely by DFT, which in a few left the potential's cell as it was.", "In our tests the cohesive energies of 22 transition metals missed by 0.4 eV per atom on average, and a compound carries its elements' errors in proportion.", "The states at the Fermi level are averaged over about 0.1 eV.", "The formation energy is relative to fcc Ca, fcc Cu and tetragonal In."], "caution": "Some of these results are doubtful; see the notes after them.", "values": {"formation_energy_eV_per_atom": -0.209, "energy_above_hull_meV_per_atom": 96, "cohesive_energy_eV_per_atom": 3.28, "band_gap_eV": 0.0, "states_at_fermi_level_per_eV_per_atom": 0.3, "unenhanced_sommerfeld_coefficient_mJ_per_K2_per_mol_of_atoms": 0.71, "density_g_per_cm3": 5.78, "volume_Å3_per_atom": 20.26, "magnetic_order": "none", "dimensions_of_bonding": 3, "is_polar": false, "nearest_neighbours_Å": {"Cu–Cu": 2.45, "Cu–In": 2.59, "Ca–Cu": 3.09}, "neighbours": {"Ca": "8 Cu at 3.09 to 3.27 Å, 5 In at 3.42 to 3.78 Å and 4 Ca (2 at 3.82 and 2 at 3.95 Å)", "Cu": "2 Cu at 2.45 and 2.49 Å, 3 In (1 at 2.59, 1 at 2.60 and 1 at 2.73 Å) and 4 Ca at 3.09 to 3.27 Å", "In": "6 Cu (2 at 2.59, 2 at 2.60 and 2 at 2.73 Å) and 4 Ca (1 at 3.42, 1 at 3.47 and 2 at 3.58 Å)"}, "shortest_distances_of_other_pairs_Å": {"In–In": 3.72}, "lowest_mixture_of_other_formulas": [{"formula": "CaCu5", "space_group": "P6/mmm", "share_of_atoms": 0.6, "formation_energy_eV_per_atom": -0.115, "structure_is_from": "the Materials Project"}, {"formula": "CaIn2", "space_group": "P6_3/mmc", "share_of_atoms": 0.3, "formation_energy_eV_per_atom": -0.594, "structure_is_from": "the Materials Project"}, {"formula": "CaIn", "space_group": "I4/mmm", "share_of_atoms": 0.1, "formation_energy_eV_per_atom": -0.586, "structure_is_from": "the Materials Project"}], "energy_above_that_mixture_meV_per_atom": 96}, "structure": {"cell": {"a": 7.238, "b": 6.525, "c": 6.864}, "sites": [["Ca", "4c", 0.0078, 0.25, 0.1618], ["Cu", "8d", 0.1567, 0.0625, 0.5469], ["In", "4c", 0.3465, 0.25, 0.814]], "relaxed_in": "r²SCAN", "before_relaxation": {"source": "a guess, made by putting other elements into a known structure and scaling its cell", "space_group": "Pnma", "cell": {"a": 7.519, "b": 7.126, "c": 6.049}, "sites": [["Ca", "4c", 0.0218, 0.25, 0.152], ["Cu", "8d", 0.1824, 0.0511, 0.5809], ["In", "4c", 0.3746, 0.25, 0.8528]]}}, "notes_on_the_results": {"notes": ["DFT reaches this structure both by itself and after a learned potential has taken the relaxation's first steps. No distortion of lower symmetry was looked for, except any that an order of spins or orbitals brings, so the crystal may be unstable against one.", "The crystal's relaxation moved far from the starting structure.", "Another structure of this formula, one from Alexandria in space group Pmma, lies 68 meV per atom below the crystal. That structure has a formation energy of −0.277 eV per atom and 19.1 Å³ per atom, and is listed with 8 atoms in its primitive cell. On its own mesh of k-points, that structure's gap is zero in r²SCAN.", "No lower state came from starting with parallel spins."]}, "run_times": {"relaxation_and_ground_state": ["The learned potential PET-MAD, first guess at the structure, which DFT may not use (16 atoms): 13 s on 4 vCPUs (AMD EPYC).", "r²SCAN single point, 3 runs (16 atoms): from 23 s (36 k-points, spin-polarised) to 43 s (120 k-points, light settings) on 4 vCPUs (Intel Xeon), summing to 92 s.", "r²SCAN single point, 3 runs (16 atoms): from 18 s (300 k-points) to 21 s (120 k-points, spin-polarised, light settings) on 16 vCPUs (Intel Xeon), summing to 58 s.", "r²SCAN relaxation, 4 runs (16 atoms): from 15 s (54 k-points, 3 steps) to 42 s (300 k-points, 5 steps) on 16 vCPUs (Intel Xeon), summing to 1.8 min.", "r²SCAN single point with band energies (16 atoms, 150 k-points, bands at 146 k-points): 33 s on 16 vCPUs (Intel Xeon).", "Together these used 61 vCPU-minutes."]}}